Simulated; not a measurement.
{"property": "capture of carriers at a defect's level", "host": "wurtzite GaN", "formula": "GaN", "space_group": "P6_3mc", "defect": "Mn on a site of Ga next to an interstitial F", "symbol": "Mn_Ga–F_i", "level": "(-1/-2)", "series": ["Capture at the levels of Mn_Ga–F_i in wurtzite GaN", "Capture at the (-1/-2) level of Mn_Ga in wurtzite GaN, alone and with a neighbouring defect", "Capture at the (-1/-2) level of F_i in wurtzite GaN, alone and with a neighbouring defect"], "method": "Every value is calculated by DFT, and not measured, in our plane-wave PAW DFT code. Each is under its method's name: the screened hybrid HSE06; DD-r²SCAN, which is r²SCAN with a share of 1/ε∞ = 0.184 of unscreened exact exchange; the middle-range hybrid HISS; or plain r²SCAN, whose gap is too narrow. The cell has 156 sites, on r²SCAN's lattice, with one mean-value k-point and smooth cutoffs centred on 510 eV (HSE06 and HISS) and 570 eV (DD-r²SCAN and r²SCAN). Each charge's start came from a search of many sites, shapes and spins in r²SCAN and HSE06, on an earlier build. HSE06 relaxed those starts. To find two states that a downhill path joins, one charge's structure is then given the other charge and relaxed. Each method relaxed both states at those spins, and followed each along the line through the minima, with closed shells kept unpolarised. Lower electronic states were searched for at both minima's structures, and not at the other points. The points take a looser SCF tolerance than the default, which moved a test's energy by under 0.2 meV. Where the carrier leaves its orbital on the defect, the difference of the two curves is extended as a straight line. Levels have Kumagai and Oba's correction (Phys. Rev. B 89, 195205), and count from that method's own band edges. The ions beyond the cell are added, as a second vibration that a point charge displaces, to the relaxation energies, Huang–Rhys factors, light, barriers and cross-sections. Cross-sections follow Alkauskas, Yan and Van de Walle (Phys. Rev. B 90, 075202), on each method's anharmonic curves. All take HSE06's electron–phonon coupling with the bands within 26 meV of the edge, uncorrected for the cell's charge, and a point charge's Sommerfeld factor at HSE06's harmonic mean mass. That analysis is by our own code. There is no spin–orbit coupling, dispersion term, vibrational entropy or narrowing of the gap by vibrations.", "lab_check": {"result": "This kind missed most of the marks that were set before it was compared with measurements. Only its levels passed. The figures are HSE06's, mostly for Si, Ge and GaN, and no gate oxide or silicon nitride was checked.", "levels": "Passed in HSE06 and DD-r²SCAN, and missed in the other two. 55 of 57 were found, and missed by 0.13 eV on average (10% of the gap), and by up to 0.67. DD-r²SCAN's missed by 0.13, HISS's by 0.18 and r²SCAN's by 0.28. Differences within a host missed by 0.14 eV, which is 90% of their mean size, though those over 0.2 eV had the right sign in 93% of pairs. The only three in oxides (Ga₂O₃ and ZnO) were all about 0.4 eV too shallow (34 to 71% of their depth). HSE06's gaps of GaN and AlN are 8% too narrow, and the other hybrids' 5 to 16% too wide. Oxides' gaps may be further off.", "relaxation_energies": "Missed. 20 were too large by 0.17 eV on average (53% of the measured mean), as an offset and not a factor, and the other hybrids' were larger still. In GaN about 0.07 eV of that comes from how the measured ones are defined. Changes within a host were good to 28%, and those over 0.1 eV had the right sign in 96% of pairs. Ten phonon energies were 37% too low, largely as they leave out the ions beyond the cell.", "light": "Missed. All 16 energies were too low, by 0.45 eV on average (17%; DD-r²SCAN's missed by 12% and HISS's by 11%) and by up to 1.3 in ZnO, though changes over 0.2 eV within a host all had the right sign. Ten widths in GaN were within 11% on average, but their order was unreliable.", "cross_sections": "Missed badly. 30 of 44 got a value. The 16 that release under three times their relaxation energy were off by a median factor of 10, and by up to 10⁵. The other 14 were off by a median factor of about 6,000, and by up to 10¹⁰ or more, nearly all too low, as were all 7 at attractive centres.", "barriers": "Missed. The cross-sections' own had a value for only 11, which missed by 0.02 eV on average, or as much as their size. Of the 16 classical barriers on the curves, 8 were under 0.1 eV, and the rest were 0.12 to 2.3 eV. So a high barrier or a small cross-section here doesn't show that the real capture is slow."}, "known_error": "A random sample, of 69 levels of 25 defects, was repeated in HSE06 in a cell about twice as large, at one k-point. In gaps over 2 eV the levels moved by 0.3% of the gap on average, the relaxation energies by 1.5% of their mean and the barriers by 5% of theirs. In narrower gaps those were 1.3%, 7% and 27%, the last mostly in a few cases. Cross-sections typically moved under twofold, but at worst by over 10⁵ (in Ge). By the later, fuller set of those repeats, about one in nine distances between the minima, and one in seven Huang–Rhys factors, moved by 10% or more. Searching 26 crossings in all coordinates changed their barriers by about 20% of their mean, and lowered 5 by over 0.1 eV. In a small cell, VASP's HSE06 repeated 172 sums of the two relaxation energies to 0.3% of their mean in the wider gaps, and to 0.5% in the narrower. In one more it ended in another electronic state, and was 55% higher. A barrier that rests on an extended curve is rough. Searching 61 defects again, with three times the random moves, found a lower state at 7 of their 183 stable charges (4%).", "definitions": "Q is the mass-weighted distance along the straight line from the higher charge's minimum (x = 0) to the lower's (x = 1). A charge's relaxation energy is its energy at the other's structure above its own minimum. Its phonon energy is from the cell's curvature along Q about that minimum, and its Huang–Rhys factor counts the phonons in its relaxation. A barrier on the curves is the least classical energy at which the two states meet, with the carrier at its band's edge. Tunnelling or a crossing off the line can make a real activation energy far lower, and a repulsive centre's field adds to it. Marcus's is (released − λ)²/4λ, for the mean relaxation energy λ, where the two are within twofold. A capture is inverted if it releases more than the final charge's relaxation energy. Light's energies are vertical ones, between the level and that band's edge. They're given where they lie in the gap and both charges keep the carrier on the defect, and don't show that it glows. A width is at half height, for a Gaussian. It takes one vibration along the line for all those in the cell, and so is narrower than they would give wherever soft and stiff ones both take part. A cross-section is for direct capture by many phonons alone, into one final structure, and is the coefficient over √(3kT/m), with the density-of-states mass. It leaves out capture through excited or hydrogen-like states, other vibrations, Auger capture and light, so a real one can be far larger. The carrier is taken to be in its band, though many oxides trap holes by themselves. A host's atom between the sites, with an empty site beside it, has sometimes just swung aside by about 1 Å, with its bonds whole. A small v is a vacancy.", "notes_with_values_in_HSE06_unless_they_name_another_method": ["Some of these results are doubtful; see the notes after them."], "band_gap_eV": {"HSE06": 3.21, "DD-r²SCAN": 3.69, "HISS": 4.06, "r²SCAN": 2.36}, "level_above_valence_band_eV": {"HSE06": 3.0, "DD-r²SCAN": 3.14, "HISS": 3.11, "r²SCAN": 2.77}, "distance_between_the_minima_u½Å": {"HSE06": 1.63, "DD-r²SCAN": 1.6, "HISS": 1.63, "r²SCAN": 1.55}, "longest_move_of_an_atom_Å": {"HSE06": 0.2, "DD-r²SCAN": 0.2, "HISS": 0.21, "r²SCAN": 0.19}, "part_of_each_relaxation_energy_from_ions_beyond_the_cell_eV": 0.14, "states": [{"charge": -1, "net_spin_μB": 4, "structure_in_HSE06": "One F lies between the sites, with 1 Mn at 1.81 Å, 4 Ga at 2.04 to 2.58 Å and 6 N at 2.29 to 2.46 Å. One Mn lies on a 4-fold site of Ga, with 1 F at 1.81 Å and 4 N at 1.95 to 2.08 Å. Those two atoms are 1.81 Å apart.", "relaxation_energy_eV": {"HSE06": 0.93, "DD-r²SCAN": 0.92, "HISS": 1.02, "r²SCAN": 0.82}, "phonon_energy_meV": {"HSE06": 55, "DD-r²SCAN": 56, "HISS": 58, "r²SCAN": 53}, "Huang_Rhys_factor": {"HSE06": 16.0, "DD-r²SCAN": 16.0, "HISS": 17.0, "r²SCAN": 14.0}}, {"charge": -2, "net_spin_μB": 5, "structure_in_HSE06": "One F lies between the sites, with 4 Ga at 1.98 to 2.57 Å, 1 Mn at 2.02 Å and 6 N at 2.33 to 2.47 Å. One Mn lies on a 4-fold site of Ga, with 1 F at 2.02 Å and 4 N at 2.05 to 2.20 Å. Those two atoms are 2.02 Å apart.", "relaxation_is_a_rough_one_from_an_extended_curve_in": "r²SCAN", "relaxation_energy_eV": {"HSE06": 0.96, "DD-r²SCAN": 0.97, "HISS": 1.08, "r²SCAN": 0.73}, "phonon_energy_meV": {"HSE06": 48, "DD-r²SCAN": 49, "HISS": 51, "r²SCAN": 46}, "Huang_Rhys_factor": {"HSE06": 19.0, "DD-r²SCAN": 18.0, "HISS": 20.0, "r²SCAN": 15.0}}], "electron_capture": {"reaction": "Mn_Ga–F_i(-1) + e⁻ → Mn_Ga–F_i(-2)", "centre": "repulsive", "energy_released_eV": {"HSE06": 0.22, "DD-r²SCAN": 0.55, "HISS": 0.95, "r²SCAN": -0.41}, "barrier_on_the_curves_eV": {"DD-r²SCAN": 0.04, "HISS": 0.0}, "Marcus's_barrier_eV": {"HSE06": 0.14, "DD-r²SCAN": 0.04, "HISS": 0.0, "r²SCAN": 0.45}, "absorbed_light_that_frees_the_carrier_eV": {"HSE06": 1.15, "DD-r²SCAN": 1.48, "HISS": 1.97, "r²SCAN": 0.41}, "direct_multiphonon_cross_section_at_300_K_cm²": {"HSE06": 1.8e-18, "DD-r²SCAN": 7.7e-17, "HISS": 3.1e-16, "r²SCAN": 1.3e-24}, "its_range_among_the_hybrids_in_decades": 2.2, "in_HSE06": {"coupling_eV_per_u½Å": 0.067, "coupling_taken_at": "Mn_Ga–F_i(-2)", "Sommerfeld_factor_at_300_K": 0.034, "coefficient_at_300_K_cm³_per_s": 4.8e-11, "cross_section_cm²": {"150 K": 1.5e-19, "450 K": 7.8e-18}, "its_activation_energy_near_300_K_eV": 0.1}}, "hole_capture": {"reaction": "Mn_Ga–F_i(-2) + h⁺ → Mn_Ga–F_i(-1)", "centre": "attractive", "energy_released_eV": {"HSE06": 3.0, "DD-r²SCAN": 3.14, "HISS": 3.11, "r²SCAN": 2.77}, "barrier_rests_on_an_extended_curve_in": "HSE06, DD-r²SCAN, HISS and r²SCAN", "Marcus's_barrier_eV": {"HSE06": 1.11, "DD-r²SCAN": 1.27, "HISS": 1.01, "r²SCAN": 1.28}, "emitted_light_eV": {"HSE06": 2.06, "DD-r²SCAN": 2.21, "HISS": 2.09, "r²SCAN": 1.96}, "its_width_at_0_K_eV": {"HSE06": 0.51, "DD-r²SCAN": 0.51, "HISS": 0.53, "r²SCAN": 0.48}, "doubts_on_the_cross_section": "In HSE06 the capture releases over three times its relaxation energy, where one vibration gives far too little, and other routes usually take over. An attractive centre often captures much faster through its hydrogen-like states.", "direct_multiphonon_cross_section_at_300_K_cm²": {"HSE06": 1.7e-24, "DD-r²SCAN": "under 1e-24", "HISS": 2.2e-24, "r²SCAN": 5.6e-24}, "in_HSE06": {"coupling_eV_per_u½Å": 0.042, "coupling_taken_at": "Mn_Ga–F_i(-1)", "Sommerfeld_factor_at_300_K": 23.0, "coefficient_at_300_K_cm³_per_s": 1.7e-17, "cross_section_cm²": {"150 K": "under 1e-24", "450 K": 2e-23}, "its_activation_energy_near_300_K_eV": 0.12}}, "agreement_between_methods": {"the_level_lies": {"in the gap's upper half": "HSE06, DD-r²SCAN and HISS", "outside the gap": "r²SCAN"}, "the_lower_barrier_on_the_curves_is": {"the electron's": "HSE06, DD-r²SCAN, HISS and r²SCAN"}, "the_electron's_capture_is": {"not inverted": "HSE06, DD-r²SCAN, HISS and r²SCAN"}, "the_hole's_capture_is": {"inverted": "HSE06, DD-r²SCAN, HISS and r²SCAN"}, "range_of_λ_among_the_hybrids_as_percent_of_its_mean": 11}, "atoms_in_HSE06": {"orbital_that_takes_the_carrier": "By Löwdin's projections at x = 0.5 and one k-point, which can make like atoms differ, it has 48% on Mn1 (mostly d), 13% on N1 (mostly p), 7% on N4 (mostly p), 7% on F1 (mostly p), 7% on N2 (mostly p) and 7% on N3 (mostly p), and 2% on the half of the atoms that is furthest from the defect.", "bonds_and_near_distances_that_change_most_Å_from_-1_to_-2": ["F1–Mn1 1.812 → 2.015", "N4–Mn1 2.079 → 2.196", "N1–Mn1 1.951 → 2.054", "N2–Mn1 2.077 → 2.169", "N3–Mn1 2.077 → 2.168", "Ga2–F1 2.039 → 1.979"], "columns": "atom | place at x = 0, in Å from the defect's middle | move to x = 1, in Å | moments at x = 0 and 1, in μB | Bader charges likewise", "nearest_atoms": ["F1 | 0.72 0.42 0.35 | 0.08 0.05 0.04 | 0.02 0.06 | -0.80 -0.86", "Mn1 | -0.72 -0.42 -0.35 | -0.07 -0.04 -0.05 | 3.64 4.43 | 1.65 1.38", "Ga1 | 0.82 2.32 -0.38 | 0.01 -0.02 0.02 | 0.01 0.01 | 1.75 1.76", "Ga2 | 2.42 -0.45 -0.38 | -0.01 0.02 0.02 | 0.01 0.01 | 1.75 1.76", "N2 | 0.89 -1.48 -1.11 | 0.08 -0.01 -0.01 | 0.05 0.06 | -1.67 -1.72", "N3 | -0.83 1.51 -1.11 | 0.03 0.07 -0.01 | 0.05 0.06 | -1.67 -1.72", "N4 | -0.86 -0.50 1.73 | 0.03 0.02 0.07 | 0.04 0.06 | -1.64 -1.69", "N7 | 2.48 1.43 -1.06 | 0.03 0.01 -0.02 | 0.00 0.00 | -1.68 -1.69"]}, "curves_in_HSE06": {"columns": "x | Q in u½Å | the cell's energy in eV above its own minimum, of Mn_Ga–F_i(-1) | of Mn_Ga–F_i(-2). Brackets mark a point that the curve leaves out, as one charge's electrons are changing their state there or before it, and a dash one that wasn't obtained.", "points": ["-1.41 | -2.29 | 2.639 | –", "-1.08 | -1.76 | 1.432 | –", "-0.75 | -1.21 | 0.629 | –", "-0.40 | -0.64 | 0.164 | (1.520)", "0.00 | 0.00 | 0.000 | 0.818", "0.25 | 0.41 | 0.057 | 0.446", "0.50 | 0.81 | 0.217 | 0.192", "0.75 | 1.22 | 0.466 | 0.047", "1.00 | 1.63 | 0.789 | 0.000", "1.43 | 2.33 | 1.482 | 0.127", "1.94 | 3.17 | 2.471 | 0.577", "2.50 | 4.08 | (3.658) | 1.375", "3.12 | 5.08 | – | 2.573"]}, "host_crystal": {"primitive_cell_Å": ["3.1839 0.0000 0.0000", "-1.5920 2.7574 0.0000", "0.0000 0.0000 5.1846"], "supercell_matrix": [[3, -1, 1], [-2, -3, 2], [1, -2, -2]], "nearest_image_Å": 12.6, "means_over_directions_in_r²SCAN": {"optical_permittivity": 5.43, "static_permittivity": 9.95, "mean_longitudinal_optical_phonon_meV": 91}, "masses_of_one_band_and_valley_in_HSE06": {"electron": {"density_of_states": 0.2, "harmonic_mean": 0.2}, "hole": {"density_of_states": 1.4, "harmonic_mean": 0.51}}}, "notes_on_the_results": {"notes_with_values_in_HSE06_unless_they_name_another_method": ["In the search for starts this pair at -2 lay above its separated parts at every Fermi level, so there it isn't bound, and would last only while they can't move.", "When the lowest Mn_Ga–F_i(-2) was given a hole, it relaxed to a state 0.64 eV above the lowest Mn_Ga–F_i(-1).", "In r²SCAN the level lies outside the gap, so one of the two charges would give up its carrier to a band."]}, "run_times": ["HSE06 relaxation and search for lower electronic states in our DFT code, 4 runs (157 atoms): 32 to 43 s each on one H100.", "HSE06 in our DFT code: both charges' relaxations, the points of both curves, and the searches for lower electronic states (157 atoms): 246 s on one H100.", "HSE06 relaxation of the perfect supercell, and band edges in the primitive cell, in our DFT code (156 atoms): 16 s on one H200.", "HSE06 electron–phonon couplings with the band edges in our DFT code (157 atoms): 171 s on one H100.", "DD-r²SCAN in our DFT code: both charges' relaxations, the points of both curves, and the searches for lower electronic states (157 atoms): 310 s on one H100.", "DD-r²SCAN relaxation of the perfect supercell, and band edges in the primitive cell, in our DFT code (156 atoms): 23 s on one H200.", "HISS in our DFT code: both charges' relaxations, the points of both curves, and the searches for lower electronic states (157 atoms): 298 s on one H100.", "HISS relaxation of the perfect supercell, and band edges in the primitive cell, in our DFT code (156 atoms): 27 s on one H200.", "r²SCAN in our DFT code: both charges' relaxations, the points of both curves, and the searches for lower electronic states (157 atoms): 1,245 s on 32 vCPUs (AMD EPYC 9755).", "r²SCAN relaxation of the perfect supercell, and band edges in the primitive cell, in our DFT code (156 atoms): 24 s on 32 vCPUs (AMD EPYC)."]}